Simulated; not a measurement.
{"formula": "Ba3MgSb2O9", "space_group": "P6_3/mmc", "property": "dielectric response", "method": {"name": "r²SCAN perturbation theory, at 0 K", "program": "dft", "known_error": "In our tests against measurements, in r²SCAN, electronic permittivities of main-group and closed-shell compounds were typically 4% too high (65 crystals), and static ones under 20 were 4% off (85, mostly measured at room temperature)."}, "notes": ["The indices and the reflectance, at normal incidence, hold well below the gap and above the vibrations, and the polarisability is by Clausius and Mossotti's relation. A single permittivity is a mean over directions, and the single index and the reflectance follow from the mean electronic permittivity. The principal indices are listed lowest first, and the birefringence is their spread.", "Tensors have x along a and y in the plane of a and b, and a Born tensor is that of the atom at its site's listed position, with a row for each direction of the field. An element's sites are numbered in the structure's order.", "The listed frequencies are harmonic, at Γ and transverse, with each degenerate set given once. Stability away from Γ wasn't calculated.", "The values leave out spin–orbit coupling.", "The remaining notes are on the crystal's structure and ground state.", "The gap in r²SCAN is typically 20 to 30% too narrow, by our tests."], "structure": {"cell": {"a": 5.859, "c": 14.458}, "sites": [["Ba", "2b", 0, 0, 0.25], ["Ba", "4f", "1/3", "2/3", 0.0891], ["Mg", "2a", 0, 0, 0], ["Sb", "4f", "1/3", "2/3", 0.6512], ["O", "6h", 0.5184, 0.0368, 0.25], ["O", "12k", 0.1692, 0.3384, 0.5837]], "relaxed_in": "r²SCAN", "starting_structure": "a measured one from the Crystallography Open Database"}, "values": {"static_permittivity": 17.2, "electronic_permittivity": 3.69, "ionic_permittivity": 13.5, "refractive_index": 1.92, "principal_refractive_indices": [1.911, 1.911, 1.941], "birefringence": 0.03, "reflectance_below_the_gap": 0.099, "electronic_polarisability_Å3_per_formula_unit": 24.3, "static_permittivity_tensor": [[15.8, 0, 0], [0, 15.8, 0], [0, 0, 20.0]], "electronic_permittivity_tensor": [[3.65, 0, 0], [0, 3.65, 0], [0, 0, 3.77]], "born_charges_e": [{"site": "Ba1", "mean": 2.7, "tensor": [[2.83, 0, 0], [0, 2.83, 0], [0, 0, 2.43]]}, {"site": "Ba2", "mean": 2.81, "tensor": [[2.84, 0, 0], [0, 2.84, 0], [0, 0, 2.77]]}, {"site": "Mg", "mean": 2.56, "tensor": [[2.54, 0, 0], [0, 2.54, 0], [0, 0, 2.6]]}, {"site": "Sb", "mean": 4.0, "tensor": [[3.71, 0, 0], [0, 3.71, 0], [0, 0, 4.59]]}, {"site": "O1", "mean": -2.06, "tensor": [[-1.72, 0, 0], [0, -2.1, 0], [0, 0, -2.36]]}, {"site": "O2", "mean": -2.12, "tensor": [[-1.88, 0, 0], [0, -2.37, -0.28], [0, -0.37, -2.11]]}], "infrared_active_frequencies_cm-1": [94, 99, 106, 124, 202, 290, 295, 300, 312, 392, 488, 519, 671, 717], "permittivity_that_each_adds": [0.08, 3.34, 0.65, 4.87, 0.1, 0.43, 1.7, 1.12, 0.05, 0.52, 0.14, 0.2, 0.3, 0.06], "other_optical_frequencies_cm-1": [56, 57, 58, 78, 82, 92, 98, 102, 108, 110, 119, 124, 135, 142, 144, 173, 190, 209, 231, 234, 235, 243, 278, 282, 308, 321, 329, 343, 375, 388, 397, 421, 423, 431, 487, 585, 613, 613, 641, 642, 672, 753, 763, 768], "highest_polar_longitudinal_frequency_cm-1": 747}, "measured": ["Measured: static permittivity 21.5 (ceramic, at 5.1 GHz)."], "ground_state": {"method": "r²SCAN", "program": "dft", "energy_above_hull_meV_per_atom": 0, "magnetic_order": "none"}, "notes_on_the_results": {"notes": ["Of the 13.5 that the ions add to the mean permittivity, 4.87 comes from the vibration at 124 cm⁻¹ (kinetic energy 52% Ba, 24% Sb and 23% O), 3.34 from that at 99 cm⁻¹ (50% Ba, 29% Sb and 21% O) and 1.70 from that at 295 cm⁻¹ (67% O, 22% Sb and 11% Mg). The polar vibrations' mean frequency, weighted by what each adds and taken over inverse squares, is 133 cm⁻¹.", "The lowest optical vibration's kinetic energy is 57% Ba, 26% Sb and 16% O, and the highest one's 94% O.", "The structure's symmetry forbids piezoelectricity."]}, "run_times": {"this_property": ["r²SCAN DFPT Γ-point phonons, permittivity and Born charges with their ground state (30 atoms, 32 k-points, 72-point k-mesh for the field's response in a reduced basis): 10 min on 16 vCPUs (AMD EPYC)."]}}